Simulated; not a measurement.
{"formula": "Ag3GeF6", "space_group": "Pnnm", "property": "plasma frequency and Fermi velocity", "method": {"name": "r²SCAN", "program": "The DFT code and BoltzTraP2 26.3.1", "known_error": "In our tests on 28 metals, its plasma frequencies missed the measured ones by 13% in the median and were mostly too high, most of all in the magnets Fe and FeSn, at 1.7 and 2.6 times the measured."}, "notes": ["BoltzTraP2 interpolated the bands from 868 irreducible k-points. The sums over the Fermi surface are at 300 K, without spin–orbit coupling. The plasma frequency is Drude's, unscreened. All electrons are taken to have one mean free path λ, which isn't calculated. Correlations that make electrons heavier are left out."], "caution": "The crystal's structure or ground state is in some doubt; see the notes after the results.", "structure": {"cell": {"a": 5.006, "b": 6.998, "c": 7.82}, "sites": [["Ag", "2a", 0, 0, 0], ["Ag", "4f", 0, 0.5, 0.3207], ["Ge", "2b", 0, 0, 0.5], ["F", "4g", 0.2003, 0.3603, 0], ["F", "8h", 0.1378, 0.154, 0.3343]], "relaxed_in": "r²SCAN", "starting_structure": "a calculated one from the Alexandria database"}, "values": {"plasma_frequency_eV": 2.19, "rms_fermi_velocity_1e5_m_per_s": 3.51, "resistivity_times_mean_free_path_1e-16_ohm_m2": 39.6, "lowest_plasma_frequency_eV": 1.8, "highest_plasma_frequency_eV": 2.75, "resistivity_times_mean_free_path_along_best_axis_1e-16_ohm_m2": 29.2, "resistivity_times_mean_free_path_along_worst_axis_1e-16_ohm_m2": 49.1}, "ground_state": {"method": "r²SCAN", "program": "dft", "energy_above_hull_meV_per_atom": 97, "magnetic_order": "none"}, "notes_on_the_results": {"notes": ["The plasma frequency is 2.75 eV along a, 1.89 along b and 1.80 along c, with a root mean square of 2.19. On their own k-mesh, these sums have 0.20 states per eV and atom at the Fermi level.", "The resistivity times λ is 29.2 × 10⁻¹⁶ Ω m² along a, 47.6 along b and 49.1 along c, with a harmonic mean of 39.6.", "The remaining notes are on the crystal's structure and ground state.", "In our runs, under 1% of the halogen-rich crystals that began from a measured structure were metals without moments. So the real crystal may distort, split its valences or take moments, and have a gap, though HSE06 seldom opened one in such a metal's own structure."]}, "run_times": {"this_property": ["r²SCAN single point with band energies, 7 runs (20 atoms, 180 k-points): from 16 s (bands at 60 k-points) to 45 s (bands at 868 k-points) on 16 vCPUs (AMD EPYC), summing to 3.0 min.", "BoltzTraP2, band interpolation and Boltzmann transport, 4 runs (20 atoms, 2 bands): from 2 s (60 irreducible k-points) to 7 s (868 irreducible k-points) on 4 vCPUs (AMD EPYC), summing to 15 s.", "Together these used 48 vCPU-minutes."]}}